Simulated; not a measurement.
{"formula": "Bi12SbO20", "space_group": "I23", "property": "relaxed structure and formation energy", "method": {"name": "r²SCAN", "program": "dft", "known_error": "On oxides and halides in our tests, it missed measured formation enthalpies by 0.07 eV per atom and volumes by 1% on average. Its competing phases and elements may have used any of our builds. Put on one zero, their energies agreed within 0.13 meV per atom in nine of ten, but about one magnetic run in fifty ended in another state."}, "notes": ["A learned potential took the relaxation's first steps, and DFT finished it. No distortion of lower symmetry was looked for, except any that an order of spins or orbitals brings, so the crystal may be unstable against one.", "The hull is built from a list of measured and predicted phases of these elements, in the same method. Most of those were relaxed by a learned potential and then loosely by DFT, which in a few left the potential's cell as it was.", "Without spin–orbit coupling, which lowers free atoms of Tl, Pb, Bi and Po, the cohesive energy is too high.", "The states at the Fermi level are averaged over about 0.1 eV.", "A label such as O1 counts that element's sites, in the structure's order.", "The formation energy is relative to rhombohedral Bi, rhombohedral Sb and O₂ molecules.", "Our list of phases has no other structure of this formula, so none was compared.", "The relaxed crystal is itself among the listed phases, one from the Materials Project."], "caution": "Some of these results are doubtful; see the notes after them.", "values": {"formation_energy_eV_per_atom": -1.269, "energy_above_hull_meV_per_atom": 48, "cohesive_energy_eV_per_atom": 3.9, "band_gap_eV": 0.0, "states_at_fermi_level_per_eV_per_atom": 0.25, "unenhanced_sommerfeld_coefficient_mJ_per_K2_per_mol_of_atoms": 0.58, "density_g_per_cm3": 8.91, "volume_Å3_per_atom": 16.65, "magnetic_order": "none", "formation_energy_with_spin_orbit_eV_per_atom": -1.123, "band_gap_with_spin_orbit_eV": 0.0, "states_at_fermi_level_with_spin_orbit_per_eV_per_atom": 0.23, "dimensions_of_bonding": 3, "is_polar": false, "nearest_neighbours_Å": {"Sb–O": 1.9, "Bi–O": 2.1}, "neighbours": {"Bi": "5 O (3 at 2.10 to 2.23 and 2 at 2.59 to 2.71 Å) [1 more O at 3.10 Å]", "Sb": "4 O at 1.90 Å [SbO₄ tetrahedron]", "O1": "3 Bi at 2.23 Å", "O2": "1 Sb at 1.90 Å and 3 Bi at 2.71 Å", "O3": "3 Bi (1 at 2.10, 1 at 2.19 and 1 at 2.59 Å, the nearest two 120° apart)"}, "shortest_distances_of_other_pairs_Å": {"Bi–Bi": 3.65, "Bi–Sb": 3.82}, "lowest_mixture_of_other_formulas": [{"formula": "Bi2O3", "space_group": "P2_1/c", "share_of_atoms": 0.657, "formation_energy_eV_per_atom": -1.284, "structure_is_from": "the Materials Project"}, {"formula": "Bi3SbO7", "space_group": "P-1", "share_of_atoms": 0.333, "formation_energy_eV_per_atom": -1.423, "structure_is_from": "the Materials Project"}, {"formula": "Bi", "share_of_atoms": 0.01}], "energy_above_that_mixture_meV_per_atom": 48}, "structure": {"cell": {"a": 10.319}, "sites": [["Bi", "24f", 0.0218, 0.1764, 0.3245], ["Sb", "2a", 0, 0, 0], ["O", "8c", 0.1928, 0.1928, 0.1928], ["O", "8c", 0.3939, 0.3939, 0.3939], ["O", "24f", 0.0089, 0.3654, 0.745]], "relaxed_in": "r²SCAN", "before_relaxation": {"source": "a calculated one from the Materials Project", "space_group": "I23", "cell": {"a": 10.395}, "sites": [["Bi", "24f", 0.0163, 0.1794, 0.3203], ["Sb", "2a", 0, 0, 0], ["O", "8c", 0.1916, 0.1916, 0.1916], ["O", "8c", 0.388, 0.388, 0.388], ["O", "24f", 0.0081, 0.3691, 0.7487]]}}, "notes_on_the_results": {"notes": ["The values with spin–orbit coupling rest on a further run, with no atom moved. All the others leave it out. In our tests on four compounds of Pb, formation energies lay 0.12 eV per atom below measured enthalpies on average without the coupling, and 0.03 below with it. The coupling's change in the states at the Fermi level is only rough, above all near a band's edge, since its tetrahedra aren't corrected for the bands' curvature. The states vary steeply with energy near the Fermi level, so their average can be far from the density at that level itself.", "Through its 5 O, Bi shares an edge with 1 Bi, and corners with 8 Bi (Bi–O–Bi 108 to 120°) and 1 Sb. Through its 4 O, Sb shares corners with 12 Bi.", "No moments survive from a start with parallel spins.", "Its Fermi level lies about 0.2 eV above a gap of about 2.9 eV, with 1 electron between them for every 33 atoms. A functional without exact exchange, or a high symmetry, can spread out a carrier that the real crystal traps."]}, "run_times": {"relaxation_and_ground_state": ["The learned potential PET-MAD, first guess at the structure, which DFT may not use (33 atoms): 13 s on 4 vCPUs (Intel Xeon).", "r²SCAN single point, 4 runs (33 atoms): from 25 s (32 k-points, light settings) to 9.1 min (6×6×6 k-mesh, spin-polarised) on 4 vCPUs, summing to 12 min.", "r²SCAN relaxation (33 atoms, 5×5×5 k-mesh, 9 steps): 2.1 min on 4 vCPUs (AMD EPYC 9R45).", "r²SCAN relaxation (33 atoms, 6×6×6 k-mesh, 2 steps): 4 s on one H100 GPU.", "r²SCAN single point with band energies (33 atoms, 5×5×5 k-mesh, bands at 35 k-points): 4 s on one H100 GPU.", "r²SCAN single point with density of states (33 atoms, 32 k-points, 256-point k-mesh for the density of states): 90 s on 4 vCPUs (Intel Xeon Platinum 8259CL).", "r²SCAN+SOC single point with density of states (33 atoms, 32 k-points, 256-point k-mesh for the density of states): 5 s on one H100 GPU.", "Together these used 64 vCPU-minutes and 13 s of an H100."]}}